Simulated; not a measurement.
{"formula": "VMoB2", "space_group": "Amm2", "property": "orbital make-up of the electronic states", "method": {"name": "r²SCAN, with Löwdin's projections of the states", "program": "our DFT code", "known_error": "In our tests on 61 crystals, our DFT code and VASP agreed within 0.05 eV on a centre and 1 point on a share nine times in ten, but another choice of orbitals often changes a share by 10 to 60% of itself, and typically moves a centre by 0.1 eV, or by 0.3 for an early metal's d and 0.7 for a metal's p."}, "notes": ["Our DFT code projects the states on free atoms' orbitals, made orthogonal by Löwdin's method, and our own script averages over energy, so counts and shares are approximate.", "A shell's centre is the mean energy of the middle 80% of its filled states, over all its element's atoms, and its marks are the means around their 10% and 90% points. Its count includes its share of the bonds, so a formally empty shell has one too.", "Energies are from the Fermi level, and states are counted down to −17 eV. A shell may have gaps between its marks, so its centre is a mean and needn't be a level. Weight in a distant band can pull a mark far out, and the centre too.", "Densities of states are of both spins, and are converged to about 5%, except beside narrow peaks and in dips. Those at the Fermi level are averaged over about 0.1 eV, so beside a steep edge they take in its tail.", "The rest of the states lies in shells that aren't named, such as most elements' outer s, or in no orbital, as between the atoms. Most metals' empty p shells aren't projected on, so their neighbours' counts and shares take in part of that weight."], "values": {"filled_shells": {"V 3d": {"electrons_per_atom": 3.9, "centre_eV": -2.77, "lower_mark_eV": -6.2, "upper_mark_eV": -0.5}, "Mo 4d": {"electrons_per_atom": 5.2, "centre_eV": -3.74, "lower_mark_eV": -7.6, "upper_mark_eV": -1.1}, "B 2p": {"electrons_per_atom": 2.5, "centre_eV": -5.12, "lower_mark_eV": -9.3, "upper_mark_eV": -2.6}}, "states_at_the_fermi_level_per_eV_per_atom": 0.44, "mean_states_per_eV_per_atom_in_ranges_from_the_fermi_level": {"−1.5 to 0 eV": 0.28, "−0.3 to 0 eV": 0.38, "0 to 0.3 eV": 0.48, "0 to 1.5 eV": 0.57}, "shares_at_the_fermi_level_percent": {"V 3d": 56, "Mo 4d": 33, "B 2p": 9, "the rest": 2}, "states_at_the_fermi_level_per_eV_per_atom_of_its_element": {"V 3d": 0.99, "Mo 4d": 0.58, "B 2p": 0.075}}, "structure": {"cell": {"a": 3.023, "b": 3.099, "c": 8.242}, "sites": [["V", "2a", 0, 0, 0], ["Mo", "2b", 0.5, 0, 0.2919], ["B", "2a", 0, 0, 0.7013], ["B", "2b", 0.5, 0, 0.5792]], "relaxed_in": "r²SCAN", "starting_structure": "a calculated one, made by putting other elements into a structure from the Materials Project or the Crystallography Open Database and relaxing it with the learned potential PET-OMat"}, "ground_state": {"method": "r²SCAN", "program": "our DFT code", "energy_above_hull_meV_per_atom": 0, "magnetic_order": "none"}, "notes_on_the_results": {"notes": ["Within 1.5 eV of the Fermi level the density of states, per eV and atom and averaged over about 0.1 eV, is highest (0.98) at the upper end of that range. Within 1.5 eV of the Fermi level it is lowest (0.17) at −0.95 eV."]}, "run_times": {"this_property": ["Our DFT code, r²SCAN single point with density of states (4 atoms, 12×12×12 k-mesh, 11,638-point k-mesh for the density of states): 23 s on 16 vCPUs (AMD EPYC)."]}}